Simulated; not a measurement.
{"formula": "Ba6PtAu2In", "space_group": "R3", "property": "plasma frequency and Fermi velocity", "method": {"name": "r²SCAN", "program": "The DFT code and BoltzTraP2 26.3.1", "known_error": "In our tests on 28 metals, its plasma frequencies missed the measured ones by 13% in the median and were mostly too high, most of all in the magnets Fe and FeSn, at 1.7 and 2.6 times the measured."}, "notes": ["BoltzTraP2 interpolated the bands from 226 irreducible k-points. The sums over the Fermi surface are at 300 K, without spin–orbit coupling. The plasma frequency is Drude's, unscreened. All electrons are taken to have one mean free path λ, which isn't calculated. Correlations that make electrons heavier are left out."], "structure": {"cell": {"a": 8.285, "c": 22.75}, "sites": [["Ba", "9b", 0.0016, 0.322, 0], ["Ba", "9b", 0.0154, 0.6321, 0.5062], ["Pt", "3a", 0, 0, 0.9246], ["Au", "3a", 0, 0, 0.257], ["Au", "3a", 0, 0, 0.7428], ["In", "3a", 0, 0, 0.4332]], "relaxed_in": "r²SCAN", "starting_structure": "a calculated one from the Alexandria database"}, "values": {"plasma_frequency_eV": 1.49, "rms_fermi_velocity_1e5_m_per_s": 2.39, "resistivity_times_mean_free_path_1e-16_ohm_m2": 55.4, "lowest_plasma_frequency_eV": 1.49, "highest_plasma_frequency_eV": 1.5, "resistivity_times_mean_free_path_along_best_axis_1e-16_ohm_m2": 53.3, "resistivity_times_mean_free_path_along_worst_axis_1e-16_ohm_m2": 56.6}, "ground_state": {"method": "r²SCAN", "program": "dft", "energy_above_hull_meV_per_atom": 74, "magnetic_order": "none"}, "notes_on_the_results": {"notes": ["The plasma frequency is 1.49 eV in the ab plane and 1.50 along c, with a root mean square of 1.49. On their own k-mesh, these sums have 0.67 states per eV and atom at the Fermi level.", "The resistivity times λ is 56.6 × 10⁻¹⁶ Ω m² in the ab plane and 53.3 along c, with a harmonic mean of 55.4."]}, "run_times": {"this_property": ["r²SCAN single point with band energies, 5 runs (10 atoms, 100 k-points): from 12 s (bands at 35 k-points) to 47 s (bands at 320 k-points) on 16 vCPUs (AMD EPYC), summing to 2.7 min.", "BoltzTraP2, band interpolation and Boltzmann transport, 3 runs (10 atoms): from 2 s (6 bands, 78 irreducible k-points) to 3 s (7 bands, 226 irreducible k-points) on 4 vCPUs (Intel Xeon), summing to 8 s.", "Together these used 44 vCPU-minutes."]}}